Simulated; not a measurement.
{"formula": "Mn3Al", "space_group": "Fm-3m", "property": "orbital make-up of the electronic states", "method": {"name": "r²SCAN, with Löwdin's projections of the states", "program": "our DFT code", "known_error": "In our tests on 61 crystals, our DFT code and VASP agreed within 0.05 eV on a centre and 1 point on a share nine times in ten, but another choice of orbitals often changes a share by 10 to 60% of itself, and typically moves a centre by 0.1 eV, or by 0.3 for an early metal's d and 0.7 for a metal's p."}, "notes": ["Our DFT code projects the states on free atoms' orbitals, made orthogonal by Löwdin's method, and our own script averages over energy, so counts and shares are approximate.", "A shell's centre is the mean energy of the middle 80% of its filled states, over all its element's atoms, and its marks are the means around their 10% and 90% points. Its count includes its share of the bonds, so a formally empty shell has one too.", "Energies are from the Fermi level, and states are counted down to −12 eV, or −17 for Al 3p. A shell may have gaps between its marks, so its centre is a mean and needn't be a level. Weight in a distant band can pull a mark far out, and the centre too.", "Densities of states are of both spins, and are converged to about 5%, except beside narrow peaks and in dips. Those at the Fermi level are averaged over about 0.1 eV, so beside a steep edge they take in its tail.", "The rest of the states lies in shells that aren't named, such as most elements' outer s, or in no orbital, as between the atoms. Most metals' empty p shells aren't projected on, so their neighbours' counts and shares take in part of that weight.", "The remaining notes are on the crystal's structure and ground state.", "r²SCAN can give a metal moments that are too large, or that the real one lacks, and can choose the wrong order.", "r²SCAN's large moments on Mn made several metals' volumes over 5% too large in our tests."], "caution": "The crystal's structure or ground state is in some doubt; see the notes after the results.", "structure": {"cell": {"a": 6.173}, "sites": [["Mn", "4a", 0, 0, 0], ["Mn", "8c", 0.25, 0.25, 0.25], ["Al", "4b", 0.5, 0.5, 0.5]], "relaxed_in": "r²SCAN", "starting_structure": "a calculated one from the Materials Project"}, "values": {"filled_shells": {"Mn 3d": {"electrons_per_atom": 5.6, "centre_eV": -3.43, "lower_mark_eV": -4.7, "upper_mark_eV": -1.3}, "Al 3p": {"electrons_per_atom": 3.1, "centre_eV": -3.27, "lower_mark_eV": -6.0, "upper_mark_eV": -0.7}}, "states_at_the_fermi_level_per_eV_per_atom": 0.7, "mean_states_per_eV_per_atom_in_ranges_from_the_fermi_level": {"−1.5 to 0 eV": 0.53, "−0.3 to 0 eV": 0.63, "0 to 0.3 eV": 0.87, "0 to 1.5 eV": 1.17}, "shares_at_the_fermi_level_percent": {"Mn 3d": 74, "Al 3p": 14, "the rest": 12}, "states_at_the_fermi_level_per_eV_per_atom_of_its_element": {"Mn 3d": 0.69, "Al 3p": 0.39}}, "ground_state": {"method": "r²SCAN", "program": "our DFT code", "energy_above_hull_meV_per_atom": 26, "magnetic_order": "ferrimagnetic", "kind_of_order_is_decided_in_this_method": false}, "notes_on_the_results": {"notes": ["Within 1.5 eV of the Fermi level the density of states, per eV and atom and averaged over about 0.1 eV, is highest (2.40) at +1.45 eV. Within 1.5 eV of the Fermi level it is lowest (0.43) at −0.65 eV.", "The remaining notes are on the crystal's structure and ground state.", "The crystal lies 26 meV per atom above another structure of this formula, one from our own calculations in space group I4/mmm.", "The magnetic order is undecided, since the lowest states are too close to rank with confidence."]}, "run_times": {"this_property": ["Our DFT code, r²SCAN single point with density of states (4 atoms, 10×10×10 k-mesh, 18×18×18 k-mesh for the density of states, spin-polarised): 22 s on 4 vCPUs (AMD EPYC)."]}}